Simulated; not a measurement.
{"formula": "Rb3Re2NCl10", "space_group": "I4/mmm", "property": "magnetic ground state among collinear orders", "method": {"name": "r²SCAN+rVV10", "program": "dft", "known_error": "On insulators without a U in our tests, it told rightly whether a magnet has a net moment or is an antiferromagnet in 124 of 135, missed measured ordered moments by 0.4 μB on average, and gave an order to 9 of 22 that really have none. Its competing phases and elements may have used any of our builds. Put on one zero, their energies agreed within 0.13 meV per atom in nine of ten, but about one magnetic run in fifty ended in another state."}, "notes": ["The moments are spins alone, and a site's is that within a sphere whose radius is about 0.4 of its atom's shortest bond. That holds only a third to three quarters of a 4d or 5d ion's spin.", "A label such as Cl2 counts that element's sites, in the structure's order.", "The values with spin–orbit coupling rest on a further run, with no atom moved and the spins started along c. All the others leave it out.", "Without a U, the gap in r²SCAN+rVV10 of a compound with moments on an open d shell can be several times too narrow.", "With spin–orbit coupling a gap in r²SCAN+rVV10 is usually too narrow, so it needn't be nearer the real one than the gap without.", "The magnetic orders were compared without spin–orbit coupling, which is strong on Re, and can change which is lowest."], "caution": "Some of these results are doubtful; see the notes after them.", "structure": {"cell": {"a": 7.084, "c": 17.338}, "sites": [["Rb", "2a", 0, 0, 0], ["Rb", "4d", 0, 0.5, 0.25], ["Re", "4e", 0, 0, 0.3964], ["N", "2b", 0, 0, 0.5], ["Cl", "4e", 0, 0, 0.2545], ["Cl", "16m", 0.2345, 0.2345, 0.3877]], "relaxed_in": "r²SCAN+rVV10", "starting_structure": "a calculated one, made by putting other elements into a structure from the Materials Project or the Crystallography Open Database and relaxing it with the learned potential PET-OMat"}, "values": {"magnetic_order": "antiferromagnetic", "kind_of_order_is_decided_in_this_method": true, "net_moment_μB_per_formula_unit": 0.0, "site_moments_μB": {"Re": [0.79, -0.79], "N": [0.27, -0.27], "Cl2": [0.06, -0.06]}, "with_spin_orbit": {"sizes_of_spin_moments_μB": {"Re": 0.76, "N": 0.27}}, "without_it_on_the_same_k_points": {"sizes_of_spin_moments_μB": {"Re": 0.79, "N": 0.27}}, "list_of_orders": [{"order": "the ground state's order (spins opposed in none of the Re–Re pairs at 3.59 Å, all at 7.08 Å and half at 7.13 Å)", "energy_meV_per_magnetic_atom": -7.8}, {"order": "spins opposed in none of the Re–Re pairs at 3.59 Å, half at 7.08 Å and half at 7.13 Å", "energy_meV_per_magnetic_atom": -4.6}, {"order": "spins opposed in none of the Re–Re pairs at 3.59 Å, none at 7.08 Å and all at 7.13 Å", "energy_meV_per_magnetic_atom": -2.7}, {"order": "parallel spins", "energy_meV_per_magnetic_atom": 0}, {"order": "spins opposed in all of the Re–Re pairs at 3.59 Å, all at 7.08 Å and half at 7.13 Å (0.4 μB on Re)", "energy_meV_per_magnetic_atom": 392}]}, "ground_state": {"method": "r²SCAN+rVV10", "program": "dft", "energy_above_hull_meV_per_atom": 10}, "notes_on_the_results": {"notes": ["By their coarse meshes of k-points, the list's energies can be several meV off.", "Spins are parallel out to 3.59 Å, and opposed in all of the Re–Re pairs at 7.08 Å and in half at 7.13 Å. The spins form alternating (110) layers, 5.0 Å apart. The pairs that N bridges at over 140° are Re–N–Re at 3.59 Å (180°), all parallel.", "This is the lowest state found from nine collinear starts. The list's distances and energies, per Re, are from rougher runs with fewer k-points, on the structure relaxed from parallel spins. With the full k-points, and relaxed only where that promised a gain, this state lies 7.8 meV per Re below parallel spins. Relaxing this order promised next to no gain, so its structure is the one to which the parallel start relaxed. The list leaves out further states, from +167 up. In the list, the state at +392 is a metal.", "The ground state's band edges weren't searched for again with spin–orbit coupling, so its gap with that may be too wide."]}}